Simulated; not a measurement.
{"material": "amorphous SiO₂/largely crystalline HfO₂ with an oxide layer of 50% Nb and 50% Ta", "family": "dipole layers between amorphous silica and largely crystalline hafnia", "design": {"dopant": "Nb", "codopant": "Ta", "share": 50}, "added_cations_1e14_per_cm2": {"Nb": 3.63, "Ta": 3.63}, "method": "Learned potentials made this structure. NEP89 quenched the two films, and PET-MAD relaxed them, and then, with every mass set to 25 u, melted the middle of the stack at 5000 K, held it at 3200 K for 4.5 ps, cooled it to 1400 K in 9 ps and then to 100 K, and relaxed it. r²SCAN at 500 eV (PAW, Γ point, dipole correction) then relaxed it for up to 12 steps, towards 0.12 eV/Å. Atoms tagged 0 stayed where the potentials put them, and those tagged 2 moved as one body. The undoped stacks' and crystalline oxides' values were calculated beforehand in the DFT code, with the same PAW files. A threshold shift is the vacuum step of a blank, which is the same stack with a layer of HfO₂, less this stack's.", "check_against_measurements": "This method missed its check: for six elements, differences between mean shifts were 0.32 V off, where 0.25 was allowed and predicting no change gives 0.44. That supports a large change's direction, and not its size. The other quantities are unchecked. No measured shift was compared for Nb.", "limits": "There is no silicon channel, gate metal or fixed charge, and the layer was put at the interface by hand. The potentials have no explicit long-range electrostatics. PET-MAD's energies favour large dipoles more than r²SCAN's do, so it probably exaggerates differences between layers. The slab's free faces can set its gap. The melt's height is fixed by an assumed volume for each oxide, which the added thickness mostly repeats.", "note": "This is one small glass. Its step scatters from glass to glass by 0.6 to 1.2 V, depending on the layer, so only the mean of many is a prediction. A state's shares are as the DFT code divides it among the atoms, and another division would give other shares.", "zero_of_the_shifts": "The blank only adds HfO₂ to HfO₂, which should shift nothing, yet its vacuum step lies 0.26 ± 0.05 V from that of the stack with no layer, for an unknown cause. So the zero of these shifts is unsure by about that much, and those from the blank were mostly more negative than the measured ones. This layer's mean shift is negative from the blank and positive from the stack with no layer, so the calculation doesn't show which way it moves a threshold.", "threshold_shift_of_all_cells_V": {"mean": -0.201, "standard_error": 0.067, "cells": 128, "mean_from_the_stack_with_no_layer": 0.063}, "r2SCAN": {"vacuum_step_hafnia_less_silica_eV": -1.091, "slab_gap_eV": 2.845, "highest_filled_state_shares": {"Si": 0.0, "O": 0.93, "Hf": 0.07, "Nb": 0.0, "Ta": 0.0}, "lowest_empty_state_shares": {"Si": 0.0, "O": 0.31, "Hf": 0.02, "Nb": 0.58, "Ta": 0.09}, "threshold_shift_V": -0.827, "largest_force_left_eV_per_angstrom": 0.436, "dopants": {"Nb": {"effective_coordination_number": 4.53, "oxygen_bond_angstrom": 1.916, "share_of_its_oxygens_on_Si": 0.06, "share_of_its_oxygens_on_Hf": 0.5}, "Ta": {"effective_coordination_number": 4.94, "oxygen_bond_angstrom": 1.937, "share_of_its_oxygens_on_Si": 0.16, "share_of_its_oxygens_on_Hf": 0.47}}, "Si_O_Si_bridges": 46, "oxygens_on_one_Si": 4, "O_O_bonds": 0}, "structure_from_the_learned_potentials": {"cell_angstrom": [10.5, 10.5, 30.0], "elements": "Si Si O O Si O Si O O O O O Si O O O Si O O O O Si O O Si O O O O O Si O O O O O O Si O O Si O O O Si O O O O O O Si O Si O O O Si O Si Si O Si Si Si Si Si O Si O Si O O O O Hf O Hf O O Hf O O Hf Hf Hf O Hf Hf O Hf O O O O O O O O Hf Hf O O O Hf Hf O Hf O O O O O Hf O O Hf Hf O O O Hf O O O O O Hf O O O Hf Hf O O O O Hf Hf Hf O O O O O O O O O Nb Ta O O Nb O O Ta O Ta O O O Ta O Nb O O O Nb O O O", "tags": "1110110010101001010011110011100110001110111001110010000001111010000001102221222211111211211112222121222122122211211222111121112111222122112121211111111111111111111111111111", "positions_angstrom": [[9.671, 7.865, 11.652], [9.895, 4.815, 11.549], [9.284, 7.79, 10.096], [8.092, 8.083, 7.885], [0.143, 2.61, 9.256], [8.385, 7.985, 12.664], [3.524, 4.917, 7.91], [3.116, 3.634, 6.966], [1.796, 9.596, 10.057], [4.098, 6.416, 5.418], [3.968, 3.129, 11.417], [0.769, 2.7, 5.989], [0.777, 10.48, 10.951], [2.774, 8.664, 6.388], [2.64, 6.227, 7.551], [7.687, 1.638, 9.874], [5.498, 5.743, 6.05], [0.03, 3.897, 10.311], [1.29, 6.825, 5.462], [4.812, 10.078, 5.982], [4.368, 5.93, 11.585], [4.428, 4.538, 10.72], [10.401, 6.373, 11.843], [4.022, 0.313, 10.92], [6.309, 0.128, 6.176], [5.06, 5.32, 7.557], [5.709, 8.222, 12.404], [6.718, 9.815, 14.071], [3.407, 4.669, 9.481], [6.863, 2.955, 7.62], [2.055, 2.389, 6.945], [5.154, 1.972, 9.365], [4.122, 8.256, 10.296], [10.346, 6.828, 7.804], [1.585, 2.335, 8.504], [8.13, 5.674, 8.898], [0.177, 1.427, 13.842], [7.51, 1.255, 11.461], [6.028, 1.717, 11.889], [6.619, 6.899, 5.994], [9.616, 2.565, 13.534], [10.465, 1.171, 10.118], [6.48, 6.882, 10.408], [3.594, 10.123, 8.417], [2.75, 7.057, 6.157], [8.278, 4.955, 11.35], [5.993, 4.378, 10.242], [7.544, 10.141, 11.602], [6.418, 1.572, 5.417], [9.166, 7.465, 5.563], [8.511, 2.005, 12.491], [3.431, 10.082, 6.811], [10.021, 4.987, 6.052], [7.791, 7.989, 6.277], [2.642, 0.963, 6.447], [6.151, 4.342, 5.443], [6.517, 0.387, 7.762], [5.126, 7.338, 11.183], [10.436, 9.318, 11.758], [3.409, 9.676, 9.936], [4.733, 1.761, 10.925], [9.66, 3.036, 7.972], [7.213, 5.441, 10.216], [9.029, 7.041, 8.724], [10.364, 6.546, 6.193], [6.956, 3.012, 5.986], [6.589, 1.735, 8.647], [8.534, 3.008, 5.59], [9.867, 3.431, 6.398], [10.219, 3.956, 12.9], [7.106, 9.018, 12.704], [7.341, 9.453, 5.724], [5.964, 7.371, 24.577], [8.356, 9.12, 22.569], [3.156, 0.37, 24.524], [5.454, 3.946, 19.131], [5.635, 2.121, 22.766], [9.773, 0.367, 23.055], [5.964, 0.371, 24.577], [3.107, 9.122, 22.567], [0.264, 7.549, 19.433], [7.166, 4.318, 16.44], [1.826, 3.929, 20.7], [2.976, 2.215, 20.506], [0.331, 3.636, 19.354], [7.108, 9.12, 24.154], [1.567, 7.359, 21.004], [8.084, 2.143, 20.549], [4.522, 7.371, 23.05], [3.779, 5.113, 18.829], [3.043, 8.866, 20.338], [8.99, 1.001, 17.024], [9.252, 9.086, 18.905], [5.635, 5.62, 22.765], [3.106, 2.122, 22.568], [0.714, 0.367, 24.58], [3.106, 5.624, 22.568], [6.651, 2.322, 18.272], [8.404, 3.872, 24.529], [7.957, 5.791, 20.471], [1.86, 5.618, 24.155], [5.964, 3.872, 24.579], [0.385, 9.119, 22.767], [4.008, 0.319, 20.684], [7.109, 5.62, 24.155], [1.859, 2.118, 24.155], [9.378, 2.153, 19.103], [7.109, 2.12, 24.155], [0.714, 3.869, 24.583], [3.155, 3.87, 24.523], [6.985, 7.388, 20.864], [4.197, 7.317, 20.98], [8.356, 2.122, 22.571], [5.64, 8.421, 17.225], [4.077, 2.256, 18.751], [3.156, 7.371, 24.526], [9.772, 7.368, 23.055], [4.523, 3.872, 23.051], [3.84, 9.604, 18.259], [9.504, 3.997, 20.878], [6.941, 3.856, 20.536], [2.766, 5.793, 20.505], [0.384, 5.618, 22.768], [1.645, 5.386, 15.999], [9.363, 0.342, 20.888], [9.486, 7.37, 20.95], [0.384, 2.119, 22.77], [5.428, 0.498, 18.826], [4.372, 3.794, 20.899], [3.891, 1.09, 16.36], [0.716, 7.368, 24.58], [1.861, 9.117, 24.154], [9.772, 3.868, 23.056], [6.65, 1.814, 15.345], [8.405, 7.371, 24.53], [8.405, 0.369, 24.528], [6.808, 0.575, 20.341], [7.875, 9.122, 20.433], [4.524, 0.372, 23.052], [10.349, 0.347, 18.789], [5.634, 9.121, 22.764], [7.201, 7.404, 16.567], [8.356, 5.623, 22.57], [2.784, 7.327, 18.913], [1.848, 7.931, 16.785], [1.281, 3.238, 17.44], [1.21, 9.424, 19.568], [9.036, 6.317, 18.744], [9.514, 5.9, 15.867], [2.966, 2.705, 16.663], [2.095, 1.033, 13.824], [3.956, 4.183, 16.615], [6.14, 10.42, 16.954], [7.953, 5.824, 17.189], [1.062, 5.611, 18.896], [4.433, 9.207, 15.635], [5.404, 0.32, 15.058], [9.42, 4.028, 17.548], [7.86, 2.386, 16.654], [6.213, 9.039, 19.061], [1.748, 0.765, 11.993], [4.087, 0.906, 13.796], [2.886, 6.13, 17.377], [4.415, 6.859, 16.746], [0.046, 4.405, 16.07], [1.315, 0.289, 17.27], [1.261, 1.709, 19.659], [9.233, 3.102, 15.066], [2.568, 9.598, 16.647], [2.189, 2.664, 14.918], [1.972, 9.987, 14.771], [6.644, 5.553, 18.708]]}, "structure_after_r2SCAN": {"cell_angstrom": [10.5, 10.5, 30.0], "elements": "Si Si O O Si O Si O O O O O Si O O O Si O O O O Si O O Si O O O O O Si O O O O O O Si O O Si O O O Si O O O O O O Si O Si O O O Si O Si Si O Si Si Si Si Si O Si O Si O O O O Hf O Hf O O Hf O O Hf Hf Hf O Hf Hf O Hf O O O O O O O O Hf Hf O O O Hf Hf O Hf O O O O O Hf O O Hf Hf O O O Hf O O O O O Hf O O O Hf Hf O O O O Hf Hf Hf O O O O O O O O O Nb Ta O O Nb O O Ta O Ta O O O Ta O Nb O O O Nb O O O", "tags": "1110110010101001010011110011100110001110111001110010000001111010000001102221222211111211211112222121222122122211211222111121112111222122112121211111111111111111111111111111", "positions_angstrom": [[9.634, 7.863, 11.659], [9.864, 4.812, 11.537], [9.256, 7.79, 10.099], [8.092, 8.083, 7.885], [0.139, 2.609, 9.254], [8.348, 7.977, 12.675], [3.524, 4.917, 7.91], [3.116, 3.634, 6.966], [1.766, 9.569, 10.044], [4.098, 6.416, 5.418], [3.921, 3.113, 11.391], [0.769, 2.7, 5.989], [0.746, 10.469, 10.924], [2.774, 8.664, 6.388], [2.64, 6.227, 7.551], [7.656, 1.61, 9.887], [5.498, 5.743, 6.05], [0.016, 3.898, 10.3], [1.29, 6.825, 5.462], [4.812, 10.078, 5.982], [4.339, 5.915, 11.58], [4.406, 4.523, 10.72], [10.367, 6.369, 11.841], [3.987, 0.294, 10.904], [6.309, 0.128, 6.176], [5.06, 5.32, 7.557], [5.672, 8.192, 12.386], [6.615, 9.701, 14.146], [3.394, 4.668, 9.474], [6.863, 2.955, 7.62], [2.055, 2.389, 6.945], [5.14, 1.962, 9.346], [4.098, 8.237, 10.27], [10.346, 6.828, 7.804], [1.585, 2.335, 8.504], [8.13, 5.674, 8.898], [0.09, 1.398, 13.756], [7.435, 1.239, 11.472], [5.951, 1.695, 11.886], [6.619, 6.899, 5.994], [9.543, 2.558, 13.5], [10.443, 1.163, 10.087], [6.441, 6.867, 10.376], [3.594, 10.123, 8.417], [2.75, 7.057, 6.157], [8.248, 4.956, 11.335], [5.968, 4.367, 10.236], [7.478, 10.132, 11.661], [6.418, 1.572, 5.417], [9.166, 7.465, 5.563], [8.418, 2.019, 12.479], [3.431, 10.082, 6.811], [10.021, 4.987, 6.052], [7.791, 7.989, 6.277], [2.642, 0.963, 6.447], [6.151, 4.342, 5.443], [6.517, 0.387, 7.762], [5.094, 7.317, 11.162], [10.402, 9.317, 11.744], [3.378, 9.654, 9.926], [4.683, 1.747, 10.896], [9.66, 3.036, 7.972], [7.188, 5.433, 10.197], [9.029, 7.041, 8.724], [10.364, 6.546, 6.193], [6.956, 3.012, 5.986], [6.589, 1.735, 8.647], [8.534, 3.008, 5.59], [9.867, 3.431, 6.398], [10.156, 3.941, 12.875], [7.051, 8.988, 12.741], [7.341, 9.453, 5.724], [5.12, 7.017, 24.615], [7.512, 8.766, 22.608], [2.312, 0.016, 24.562], [4.647, 3.643, 19.101], [4.791, 1.766, 22.804], [8.929, 0.012, 23.093], [5.119, 0.017, 24.615], [2.263, 8.767, 22.606], [-0.511, 7.195, 19.52], [6.863, 3.947, 16.304], [1.03, 3.559, 20.782], [2.191, 1.864, 20.555], [-0.44, 3.265, 19.432], [6.264, 8.766, 24.192], [0.753, 6.988, 21.092], [7.217, 1.794, 20.581], [3.678, 7.016, 23.088], [3.007, 4.89, 18.822], [2.223, 8.558, 20.438], [8.609, 0.686, 16.923], [8.495, 8.738, 18.917], [4.791, 5.266, 22.803], [2.262, 1.767, 22.606], [-0.13, 0.013, 24.618], [2.262, 5.269, 22.606], [5.986, 1.972, 18.425], [7.56, 3.517, 24.567], [7.155, 5.414, 20.501], [1.016, 5.263, 24.193], [5.12, 3.517, 24.617], [-0.46, 8.765, 22.805], [3.172, -0.035, 20.784], [6.265, 5.265, 24.193], [1.015, 1.764, 24.193], [8.472, 1.778, 19.034], [6.264, 1.765, 24.194], [-0.13, 3.514, 24.621], [2.311, 3.516, 24.561], [6.171, 6.997, 20.851], [3.353, 6.97, 20.97], [7.512, 1.767, 22.609], [5.222, 8.091, 17.193], [3.349, 1.87, 18.851], [2.312, 7.016, 24.564], [8.928, 7.014, 23.093], [3.679, 3.517, 23.089], [3.21, 9.273, 18.267], [8.695, 3.573, 20.908], [6.117, 3.532, 20.583], [1.935, 5.427, 20.531], [-0.46, 5.264, 22.806], [1.397, 4.944, 16.154], [8.563, 0.026, 20.896], [8.655, 7.075, 21.004], [-0.461, 1.764, 22.808], [4.734, 0.13, 18.844], [3.536, 3.476, 20.907], [3.37, 0.742, 16.476], [-0.128, 7.014, 24.618], [1.017, 8.763, 24.192], [8.928, 3.514, 23.094], [6.282, 1.556, 15.617], [7.561, 7.016, 24.568], [7.561, 0.015, 24.566], [5.991, 0.192, 20.449], [7.119, 8.739, 20.482], [3.679, 0.018, 23.09], [9.612, -0.027, 18.814], [4.79, 8.767, 22.802], [6.754, 7.05, 16.523], [7.512, 5.268, 22.608], [1.776, 7.129, 18.913], [1.556, 7.695, 16.445], [0.804, 2.899, 17.519], [0.402, 9.114, 19.705], [8.33, 5.928, 18.855], [9.229, 5.658, 16.214], [2.624, 2.463, 16.788], [1.989, 0.962, 13.801], [4.033, 3.528, 16.958], [5.684, 10.139, 17.093], [7.419, 5.448, 17.195], [0.267, 5.23, 19.026], [4.172, 8.937, 15.607], [5.202, 0.06, 15.136], [8.861, 3.62, 17.628], [7.448, 2.092, 17.058], [5.559, 8.677, 19.077], [1.724, 0.769, 11.945], [3.955, 0.749, 13.873], [2.295, 6.111, 17.399], [3.988, 6.532, 16.929], [-0.324, 4.103, 16.251], [0.704, -0.198, 17.352], [0.44, 1.37, 19.702], [9.119, 3.02, 15.027], [2.108, 9.459, 16.588], [2.097, 2.531, 14.964], [1.678, 9.91, 14.707], [6.013, 5.106, 18.602]]}, "run_times": ["melt and quench of 2 cells with the learned potential PET-MAD, 64 runs (172 atoms): 2,566 to 5,999 s each on 4 vCPUs (AMD EPYC, Intel Xeon).", "r²SCAN relaxation, 128 runs (172 atoms): 135 to 1,030 s each on 16 vCPUs (AMD EPYC, Intel Xeon).", "HSE06 single point, 4 runs (172 atoms): 442 to 1,088 s each on 16 vCPUs (AMD EPYC, Intel Xeon)."]}